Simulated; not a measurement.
{"formula": "Y6VBi2", "space_group": "P-62m", "property": "orbital make-up of the electronic states", "method": {"name": "r²SCAN+rVV10, with Löwdin's projections of the states", "program": "our DFT code", "known_error": "In our tests on 61 crystals, our DFT code and VASP agreed within 0.05 eV on a centre and 1 point on a share nine times in ten, but another choice of orbitals often changes a share by 10 to 60% of itself, and typically moves a centre by 0.1 eV, or by 0.3 for an early metal's d and 0.7 for a metal's p."}, "notes": ["Our DFT code projects the states on free atoms' orbitals, made orthogonal by Löwdin's method, and our own script averages over energy, so counts and shares are approximate.", "A shell's centre is the mean energy of the middle 80% of its filled states, over all its element's atoms, and its marks are the means around their 10% and 90% points. Its count includes its share of the bonds, so a formally empty shell has one too.", "Energies are from the Fermi level, and states are counted down to −17 eV. A shell may have gaps between its marks, so its centre is a mean and needn't be a level. Weight in a distant band can pull a mark far out, and the centre too.", "Densities of states are of both spins, and are converged to about 5%, except beside narrow peaks and in dips. Those at the Fermi level are averaged over about 0.1 eV, so beside a steep edge they take in its tail.", "The rest of the states lies in shells that aren't named, such as most elements' outer s, or in no orbital, as between the atoms. Most metals' empty p shells aren't projected on, so their neighbours' counts and shares take in part of that weight.", "The d shell of Y is wide enough to take in part of the neighbours' states, so its weight in the filled states and at the Fermi level can be too high.", "These states are calculated without spin–orbit coupling, which would split Bi 6p.", "The remaining notes are on the crystal's structure and ground state.", "r²SCAN+rVV10 can give a metal moments that are too large, or that the real one lacks, and can choose the wrong order."], "structure": {"cell": {"a": 8.372, "c": 4.311}, "sites": [["Y", "3f", 0.4028, 0, 0], ["Y", "3g", 0.7565, 0, 0.5], ["V", "1a", 0, 0, 0], ["Bi", "2d", "1/3", "2/3", 0.5]], "relaxed_in": "r²SCAN+rVV10", "starting_structure": "a calculated one from the Alexandria database"}, "values": {"filled_shells": {"Y 4d": {"electrons_per_atom": 2.1, "centre_eV": -1.44, "lower_mark_eV": -4.2, "upper_mark_eV": -0.3}, "V 3d": {"electrons_per_atom": 3.8, "centre_eV": -1.12, "lower_mark_eV": -1.4, "upper_mark_eV": -0.5}, "Bi 6s": {"electrons_per_atom": 1.6, "centre_eV": -11.35, "lower_mark_eV": -11.6, "upper_mark_eV": -10.4}, "Bi 6p": {"electrons_per_atom": 3.9, "centre_eV": -2.98, "lower_mark_eV": -4.2, "upper_mark_eV": -1.3}}, "states_at_the_fermi_level_per_eV_per_atom": 0.53, "mean_states_per_eV_per_atom_in_ranges_from_the_fermi_level": {"−1.5 to 0 eV": 1.09, "−0.3 to 0 eV": 0.6, "0 to 0.3 eV": 0.6, "0 to 1.5 eV": 0.9}, "shares_at_the_fermi_level_percent": {"Y 4d": 79, "V 3d": 7, "Bi 6p": 3, "the rest": 11}, "states_at_the_fermi_level_per_eV_per_atom_of_its_element": {"Y 4d": 0.63, "V 3d": 0.34, "Bi 6s": 0.008, "Bi 6p": 0.061}}, "ground_state": {"method": "r²SCAN+rVV10", "program": "our DFT code", "energy_above_hull_meV_per_atom": 15, "magnetic_order": "ferrimagnetic"}, "notes_on_the_results": {"notes": ["Within 1.5 eV of the Fermi level the density of states, per eV and atom and averaged over about 0.1 eV, is highest (1.83) at −1.10 eV. It stays above half of that from −1.43 to −0.73 eV. Within 1.5 eV of the Fermi level it is lowest (0.48) at the lower end of that range."]}, "run_times": {"this_property": ["Our DFT code, r²SCAN+rVV10 single point with density of states (9 atoms, 200 k-points, 1,215-point k-mesh for the density of states, spin-polarised): 81 s on 16 vCPUs (AMD EPYC)."]}}